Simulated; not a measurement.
{"formula": "Sr2ScTaO6", "space_group": "P2_1/c", "property": "point defect", "of": {"defect": "Ce on Sr's site"}, "method": {"name": "r²SCAN supercell at one k-point, searched from several starting structures in PBEsol, corrected for its size, and set against HSE06's band edges", "program": "VASP 6.6.1, with our DFT code for the band edges and the permittivity, and pydefect 0.10.1 for the correction", "known_error": "Levels of a 4f shell weren't checked against measurement, but in r²SCAN Eu's lay 1.1 and 2.9 eV nearer the valence band, in two crystals, than an empirical model of spectra puts them; formation energies were 0.5 eV off for Schottky and Frenkel pairs, nearly all in halides, and a like calculation of neutral oxygen vacancies was 0.8 eV off."}, "notes": ["Charges from +2 to −2 were calculated, in a supercell of 80 atoms whose images lie 11.4 Å apart. There, at one mean-value k-point, away from Γ, VASP relaxed 20 defect structures with PBEsol, and then, with r²SCAN, the best at each charge that the defect held. A relaxation stops, often at its first step in the second functional, once it is predicted to gain under 4 meV more in the first or 8 meV in the second, and that gain is counted. One that runs out of steps may have up to 50 meV left. The size correction (after Kumagai and Oba) uses a static permittivity of 30 to 36 by axis.", "The band edges are HSE06's, by our DFT code, 5.1 eV apart. Aligned by the mean electrostatic potential, HSE06's valence-band top lies 0.72 eV below r²SCAN's, and its conduction-band bottom 0.34 eV above r²SCAN's, whose gap is 4.03 eV with the supercell's settings. These values leave out spin–orbit coupling, which narrows the ground state's gap by 0.06 eV. Unless it is said below, a deep level stays put while those edges move, so its depth changes by that edge's shift.", "Only the nearest neighbours are listed, so longer bonds may be left out.", "The remaining notes are on the crystal's structure and ground state.", "In a wide-gap oxide of Ti, V, Nb, Ta, Mo or W, the gap in r²SCAN is typically 0 to 15% below the measured edge of absorption, by our tests."], "caution": "Some of these results are doubtful; see the notes after them.", "structure": {"cell": {"a": 5.703, "b": 5.704, "c": 9.862, "beta": 125.28}, "sites": [["Sr", "4e", 0.2539, 0.0201, 0.7499], ["Sc", "2a", 0, 0, 0], ["Ta", "2d", 0.5, 0, 0.5], ["O", "4e", 0.197, 0.0098, 0.2569], ["O", "4e", 0.2619, 0.7173, 0.0309], ["O", "4e", 0.3153, 0.2299, 0.0316]], "relaxed_in": "r²SCAN", "starting_structure": "a calculated one from the Materials Project"}, "values": {"stable_charges": null, "transition_levels": null, "formation_energy_with_fermi_level_at_valence_band_top_eV": null, "formation_energy_with_fermi_level_in_mid_gap_eV": null}, "ground_state": {"method": "r²SCAN", "program": "our DFT code", "energy_above_hull_meV_per_atom": 0, "magnetic_order": "none"}, "notes_on_the_results": {"notes": ["The defect's levels aren't settled, since at a charge of −1 a run didn't finish or didn't settle.", "The study goes on without counting those runs of the defect, so none of the numbers below is settled. As the Fermi level rises through the gap, the defect's charge goes from +2 to +1, then 0. (+2/+1) lies 2.31 eV above the valence-band top and 2.79 eV below the conduction-band bottom. (+1/0) isn't settled: at a charge of 0, a further electron may well be held like the one before it, but this method can't show by how much. It isn't known whether the defect can turn negative.", "At a charge of +2, it has 8 O at 2.33 to 2.74 Å, where Sr had 9 O at 2.54 to 3.04 Å (of which 1 O is now 3.26 Å away). At a charge of +1, with one unpaired electron and 97% of the atoms' spin on one Ce, it has 9 O at 2.44 to 3.16 Å, where Sr had 9 O at 2.54 to 3.04 Å.", "Formation energy, not settled: −1.52 eV with the Fermi level in mid-gap (−6.38 eV at the valence-band top and 1.02 eV or less at the conduction-band bottom), under the conditions of growth that favour the defect most, with chemical potentials, counted from the elements at 0 K, of −2.16 eV for Ce and −1.98 eV for Sr, in equilibrium with elemental Ta, solid Sc₂O₃ from the Materials Project, solid CeScO₃ from the Materials Project and solid Ce₃TaO₇ (structure by analogy). Where the energy is below zero, the defect would form until it had moved the Fermi level.", "At a charge of +2 the defect can capture an electron from the conduction-band bottom, which frees 2.79 eV. Its luminescence isn't settled, since its levels aren't, so these numbers are only for information. The atoms then move, by 1.6 amu^½ Å in mass-weighted distance, and give 0.91 eV to phonons, so the emission peaks at 1.88 eV. Of that relaxation, 0.36 eV is the correction for the cell's size, mostly for the ions' polarisation beyond it. The motion and its forces are only those within the cell. By the forces that set off that motion, the phonons' mean energy is 61 meV, and so the Huang–Rhys factor is 15. That makes the band 0.56 eV wide at half its height in the cold, and 0.61 eV at 300 K. The two states' parabolas cross 0.97 eV up, which is the classical barrier to capture without light. Any error in HSE06's gap passes into these energies.", "At a charge of −1 at least one starting structure didn't settle, or rearranged the whole cell, and is left out. Where Ce has a partly filled d or f shell, its levels are less sure, since r²SCAN misplaces such a shell. Spin–orbit coupling is left out, though it is strong in the f shell of Ce.", "These further numbers aren't settled. By r²SCAN's own states, at +2, +1, 0, −1 and −2, (+1/0) lies 0.12 eV inside the conduction band. A carrier in a wide orbital is counted from its band edge there, and moves with it from r²SCAN to HSE06. The energy of so spread an electron depends on the cell. At its one k-point, the perfect crystal's lowest empty level lies 0.29 eV above the conduction-band bottom."]}, "run_times": {"this_property": ["Our DFT code, r²SCAN single point (20 atoms, 36 k-points): 6 s on 4 vCPUs (Intel Xeon 6975P-C).", "Our DFT code, HSE06 single point with band energies (20 atoms, 24 k-points, bands at 3 k-points): 56 s on 16 vCPUs (AMD EPYC).", "Our DFT code, r²SCAN single point with band energies (20 atoms, 80 k-points, bands at 4 k-points): 27 s on 4 vCPUs (Intel Xeon).", "Our DFT code, r²SCAN DFPT Γ-point phonons, permittivity and Born charges with their ground state (20 atoms, 36 k-points, further k-points of its own for the field's response): 39 s on 16 vCPUs (AMD EPYC).", "pydefect, finite-size charge corrections, 21 runs: 2 to 3 s each on 4 vCPUs, summing to 47 s.", "Its runs, timed or not, include those on the perfect crystal, and any on an element, but not those behind its hull of competing phases."]}}